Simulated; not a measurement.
{"fragment": "CH2CCHCCH", "formula": "C5H4", "covered_by": "Al*, 12 in the cell, or 11.7 a nm²", "face": "IrAl(110)", "about": "Part of a network of reactions for the thermal atomic layer deposition of IrAl on itself. The slab was cut from the crystal at rev-vdW-DF2's lattice (a = 3.006 Å), and is 6.5 Å thick, with its lowest 50% of atoms held and Al and Ir outermost. In rev-vdW-DF2 it had the lowest surface energy, by only 1 to 3%, of 8 endings of 5 low-index faces that aren't polar, each in its smallest cell, at chemical potentials midway between those of the film's equilibria with its two neighbouring solids. In rev-vdW-DF2's tests of this slab with Cl, CO and an adatom, a finer k-mesh than the energies' moved an energy of adsorption by up to 0.04 eV (2.2%), a wider cell (where the site was the same) by 0.02 eV (1.0%), and more held layers by 0.08 eV (4.1%), where the percentages are of those energies' mean size.", "method": "Plane-wave PAW DFT in our DFT code. rev-vdW-DF2 made the structures and vibrations, from starts that learned potentials proposed, and r²SCAN+rVV10, optB88-vdW and RPBE are single points on those structures. optB88-vdW is close kin to rev-vdW-DF2, so their agreement shows little. RPBE has no dispersion, so it binds large fragments too weakly, to the slab and to each other. A star marks what is adsorbed. Energies are electronic, with no zero-point energy unless they say so. PET-MAD ran with D3 dispersion. The slab is Al32Ir32, with its lowest 32 atoms held, in a cell of 1.02 nm² by 25 Å, with a dipole correction. Its k-mesh is 2×2 shifted for structures and 3×3 for energies, which are extrapolated from a Gaussian smearing of 0.2 eV. Each energy had a search for lower electronic states. rev-vdW-DF2's also tested for a magnet, and the other methods have spin only where it found one. In a bond or a structure the slab's atoms are marked (s) and the layer's (l), and z is from the slab's highest atom under the layer alone. Atoms count as bonded within 1.22 times the sum of their covalent radii plus 0.1 Å, and hollows of different stacking aren't told apart. Wavenumbers are with the slab held still, so by the reduced mass the stretch of a bond to one of its atoms is too low, by up to about half where that atom is much the lighter. The layer is held still too, so the stretch of a heavy atom's bond to one of its light atoms can be several times too low. The layer serves as the surface. Its atoms stay near their places in the lowest arrangement found in which all touch the slab, and none of the slab's moves by over about 1.8 Å. Each energy is taken against that layer alone. Whatever the equation names is added to the whole layer. Whether such a layer would form, or last at a process's temperature, isn't tested here.", "the_layer_alone_in_rev-vdW-DF2": {"copies_by_their_bonds": {"Al to 2 Al and 2 Ir": 8, "Al to 2 Al": 4}, "contacts_of_bonding_length_between_copies": {"Al–Al": 24}}, "known_errors": ["Against 9 binding energies of H, O and small molecules on Ru, Rh and Ir, derived from measurements, the mean absolute error was 0.33 eV (29% of the mean size) in rev-vdW-DF2, 0.49 (43%) in r²SCAN+rVV10, 0.33 (29%) in optB88-vdW and 0.29 (25%) in RPBE. In rev-vdW-DF2, all of them were too strong. RPBE's error is mostly that of NH₃ and two alkanes, which it binds too weakly or not at all. In rev-vdW-DF2, 7 differences between them of over 0.2 eV (0.61 on average) were 25% off, and 100% had the right sign. So rev-vdW-DF2 missed our pass mark (0.2 eV and 25%, with differences under 50% off and 85% right in sign). Trends between faces are barely tested. No measured case had a halogen, a precursor or a large ligand, or was on Mo or a compound.", "That check is of clean faces. Among spectators only two values were checked, water's binding among O on Ru and CO's barrier to burning among O on Rh (with 0.44 of a layer, against the measured 0.5), and the mean absolute error was 0.18 eV (20% of the mean size) in rev-vdW-DF2, 0.33 (37%) in r²SCAN+rVV10, 0.18 (21%) in optB88-vdW and 0.27 (30%) in RPBE. These are too few for a pass.", "A lower arrangement may exist. A fragment that is no step's reactant has seldom had such a start.", "Of 161 random states and tops on covered faces, a search twice as long from another seed found one lower by over 0.1 eV for 29 (18%), by 1.12 eV at most, and only a higher one for 25. It found one for 1 of the 2 that had none.", "In 14 random cases with no spin in the narrower cells, VASP's r²SCAN+rVV10 gave the saddles' heights over their two ends within 0.008 eV of this program's on average (1.0% of their mean size), and 0.04 eV at worst."], "search": "The learned potential PET-MAD relaxed 112 starts, and then 96 changes to the lowest. Another learned potential relaxed the lowest again, with more starts. DFT relaxed 4 of the proposed structures.", "reaction": "CH2CCHCCH(g) → CH2CCHCCH*", "its_energy_eV": {"covered": {"rev-vdW-DF2": -3.85, "r²SCAN+rVV10": -4.12, "optB88-vdW": -4.02, "RPBE": -2.53, "range": "1.59 eV, 44% of their mean size (0.27 eV without RPBE)", "signs": "agree"}, "clean": {"rev-vdW-DF2": -3.64, "r²SCAN+rVV10": -4.08, "optB88-vdW": -3.39, "RPBE": -2.23}}, "rise_from_the_clean_face_eV": {"rev-vdW-DF2": -0.21, "r²SCAN+rVV10": -0.03, "optB88-vdW": -0.63, "RPBE": -0.3, "range": "0.60 eV, 205% of their mean size (0.60 eV without RPBE)", "signs": "too near zero to tell"}, "in_rev-vdW-DF2": {"bonded": "C to 2 Al; C to 1 Al (×3)", "bonded_on_the_clean_face": "C to 2 Ir; C to 1 Al and 1 Ir (×2); C to 1 Al; C to 1 Ir", "bonds_to_the_slab_Å": {"C1–Al(l)": [1.99, 2.08], "C3–Al(l)": [2.02], "C6–Al(l)": [2.02], "C7–Al(l)": [2.05]}, "own_bonds_Å": {"C1–H2": 1.11, "C1–C3": 1.43, "C3–C4": 1.42, "C4–H5": 1.11, "C4–C6": 1.39, "C6–C7": 1.46, "C7–H8": 1.1, "C7–H9": 1.1}, "bader_charge_e": "not given, as its basins were doubtful", "work_function_eV": {"the_layer_alone": 4.43, "with_it": 4.09}, "structure_Å": "C1 0.00 0.00 3.56; H2 0.33 -0.48 4.50; C3 -1.40 -0.14 3.26; C4 -2.11 -1.14 3.96; H5 -1.56 -1.61 4.80; C6 -3.40 -1.62 3.73; C7 -3.90 -2.65 4.64; H8 -3.30 -2.79 5.55; H9 -4.98 -2.57 4.87; Al(l) 0.95 1.62 2.91; Al(l) 0.81 -1.22 2.07; Al(l) -2.33 1.11 1.99; Al(l) -4.32 -1.09 2.02; Al(l) -3.97 -4.22 3.32"}, "doubts": ["Some of these results are doubtful; see the notes after them."], "notes_on_the_results": {"doubts": ["CH2CCHCCH* moves an atom of the slab or the layer by 1.1 Å, so it doesn't simply lie on the face as that was cut.", "In rev-vdW-DF2 1 of 4 starts of CH2CCHCCH* didn't stay as they were. The lowest of those moved an atom of the surface by 2.1 Å, 0.45 eV below the given state, which may be short-lived."]}, "run_times": ["a search for a fragment's layers with the learned potential PET-MAD (84 atoms): 885 s on 16 vCPUs (AMD EPYC).", "anneals by molecular dynamics, and relaxations with a learned potential, and not DFT (76 atoms): 99 s on one shared H100.", "relaxations with a learned potential, and not DFT, 2 runs (76 to 85 atoms): 1 to 23 s each on one shared H100.", "rev-vdW-DF2 relaxation of a slab in our DFT code, 9 runs (76 to 85 atoms): 52 to 248 s each on 16 vCPUs (AMD EPYC, Intel Xeon).", "rev-vdW-DF2 single point on a slab in our DFT code, with a search for lower electronic states, 4 runs (76 to 85 atoms): 48 to 243 s each on 16 vCPUs (AMD EPYC, Intel Xeon).", "a search for a fragment's poses with the learned potential PET-MAD (85 atoms): 824 s on 16 vCPUs (AMD EPYC).", "r²SCAN+rVV10 single point on a slab in our DFT code, with a search for lower electronic states, 2 runs (76 to 85 atoms): 119 to 179 s each on 16 vCPUs (AMD EPYC, Intel Xeon).", "optB88-vdW single point on a slab in our DFT code, with a search for lower electronic states, 2 runs (76 to 85 atoms): 76 to 77 s each on 16 vCPUs (Intel Xeon).", "RPBE single point on a slab in our DFT code, with a search for lower electronic states, 2 runs (76 to 85 atoms): 31 to 55 s each on 16 vCPUs (AMD EPYC, Intel Xeon).", "rev-vdW-DF2 force constants of an adsorbate by finite differences in our DFT code, 2 runs (85 atoms): 299 to 1,074 s each on 16 vCPUs (AMD EPYC, Intel Xeon)."]}